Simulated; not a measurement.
{"property": "core-level binding energies and their shifts (XPS)", "surface": "Si(100)-(2×1), with one OH and one H on each dimer, and every OH on the same side of the row", "species": "IMe (1,3-dimethylimidazol-2-ylidene), adsorbed whole. No atom of it is within bonding distance of the surface, and it has no ordinary hydrogen bond.", "structure_from": "r²SCAN+rVV10 in our DFT code relaxed it, after a search with a learned potential. It's the lowest structure found in which the adsorbate stays whole, but the search also met a lower product of a reaction. In that functional it lies at -1.00 eV from the clean slab and the free adsorbate.", "series": ["Core levels after adsorption of IMe on Si(100), changing how the surface is ended"], "slab": "The slab was cut from the bulk crystal, with 7 atomic layers and an H-capped back. The lowest 2 layers and their H are held. The best arrangements from annealing with the learned potential PET-MAD-S were at most 0.01 eV lower in DFT. Here its cell has 56 Si, 32 H, 4 O, 5 C and 2 N in all, on 1.18 nm², which makes 0.85 of the added species per nm². The clean face is metastable, as a rearranged form of a slab of 84 atoms lies about 0.8 eV lower in r²SCAN+rVV10.", "definition": "A binding energy is the energy that takes one electron out of that atom's core shell, with the other electrons relaxed and the nuclei held, as in the main line of an X-ray photoelectron spectrum (XPS). It counts from the clean face's vacuum level, with the substrate's own lines held where they are on the clean face, as spectra are aligned in practice. A measured spectrum counts from the sample's Fermi level, and so lies several eV lower, so it's the distances between the lines here, the substrate's included, that compare with one. A shift is this line less the other, so that a positive one is a higher binding energy. Its initial-state part is the change in the depth of the shell's Kohn–Sham level without a hole, and its final-state part is the rest, which is negative where the hole is better screened. Satellites, multiplets and vibrations are left out.", "method": "Plane-wave PAW DFT in VASP 6.6.1, in r²SCAN, HSE06 and PBEsol, all on that one structure, with a cutoff of 450 eV, real-space projectors, Gaussian smearing of 0.05 eV, a shifted 2×2 mesh, and the Coulomb kernel cut off across the vacuum. The PAW files are Si_GW, H, O, C and N_GW. Each energy is the difference of two self-consistent total energies, with and without the hole (ΔSCF). The hole is spherical and has no spin, and the rest of the core is frozen. The runs have no spin. The electron leaves the slab. Our own classical correction turns the thin slab, with a hole in every cell, into a thick solid with one hole. It treats the hole as a charge in a layered dielectric (after Komsa and Pasquarello, Phys. Rev. Lett. 110, 095505, 2013), whose permittivity is the slab's own answer to a field in r²SCAN. With a hole the bands' fillings are held, with few or no empty bands, so VASP's warnings of too few bands and of their order are expected. The energy is minimised until a step gains under 3 meV, or for at most 16 steps (twice, if those still gain over 30), in PBEsol from the ground state's orbitals, and then in each other functional from the last one's. That aims at the state which grows out of the ground state, though where the hole pulls an empty level down, electrons can drift into it. HSE06 took one point of that mesh, plus r²SCAN's change from there to the whole mesh. Charges are Bader's, from critic2, and count the hole's own. They're only a rough guide to a shift, since a hole makes its atom's basin swell, and the border between two atoms of one element moves easily. So a species' gain of Bader electrons overstates what the hole draws from the slab, most of all where its atom is bonded to the surface. A bond here is a distance within about 0.4 Å of the sum of two covalent radii.", "scale": "The calculation gives only differences, so each functional is made to match one measured line of each element, which no shift depends on: N 1s at 405.52 eV in NH3 gas (as given by Jana and Herbert, 2023); C 1s at 290.84 eV in CH4 gas (as given by Wang and Chong, 2025); Si 2p3/2 at 107.1 eV in SiH4 gas (our estimate from the 107.3 eV that Ozaki et al., 2016 give for Si 2p, which we take for the doublet's centre).", "known_errors": "Our lab check was on bare and ended faces of Si, Ge, diamond and SiC, small organic molecules on Si and Ge, and bare III–V faces. r²SCAN missed 31 measured shifts between two lines of one element in one sample by 0.12 eV on average, or 25% of their mean size (HSE06 by 0.12 eV and PBEsol by 0.14 eV), and by 0.6 at most, and had the right sign in 24 of the 25 of 0.2 eV or more. It missed 6 distances between lines of unlike elements by 0.17 eV on average, or 0.06% (HSE06 by 0.16 eV and PBEsol by 0.24 eV), and by 0.3 at most. In a change of those from one species or surface to another it missed by 0.23 eV, or 25% of the changes' mean size. That met our own marks. On the molecules by which we chose the PAW files, r²SCAN's shifts differed on average from those of all-electron PySCF, whose whole core relaxes, by 0.04 eV for N (1%; 8 molecules; 0.02 eV in the final-state part alone), 0.05 eV for C (1%; 10 molecules; 0.03 eV in the final-state part alone) and 0.18 eV for Si (7%; 6 molecules; 0.11 eV in the final-state part alone). In tests on a few insulators and semiconductors, a line moved by 0.03 eV on average and 0.16 at most with the holes twice as far apart, at the same coverage (21 holes, in PBEsol); by 0.03 eV on average and 0.10 at most with a thicker slab (9 holes, in PBEsol); by 0.01 eV on average and 0.08 at most with a finer k-mesh (15 holes, in PBEsol); by 0.03 eV on average and 0.13 at most with a cutoff of 600 eV and exact projectors (9 holes, in r²SCAN). No shift of a surface species from a free molecule was checked against measurements, and such a one also has the error of the face's vacuum level. The lines are for this coverage, and include the field of the species in the other cells. In three PBEsol tests outside metals, a quarter of the coverage moved a line by 0.14 to 0.37 eV, or 14 to 27% of the species' change to the vacuum level. A line also depends on its structure: bonds 0.02 Å shorter moved one molecule's Hf 4f by 0.22 eV.", "substrate": {"about": "Its own lines are of a hole on one atom near the clean slab's middle, which is only 6 Å under its outermost atoms, moved by their initial-state shifts to the mean of that element's atoms there.", "binding_energy_eV": {"Si 2p3/2": {"r²SCAN": 103.57, "HSE06": 103.68, "PBEsol": 103.71}}, "standard_deviation_of_those_atoms'_levels_in_r²SCAN_eV": {"Si": 0.15}, "electronic_permittivity_in_the_slab's_middle_in_r²SCAN": 11.2, "change_of_the_vacuum_level_from_the_clean_face's_in_r²SCAN_eV": -1.22}, "lines": [{"line": "N 1s", "atom": "N1", "which_is": "N in IMe (which has no bond to the surface), bonded to 3 C", "atoms_like_it_with_itself": 2, "bond_lengths_ang": {"C": [1.36, 1.38, 1.45]}, "height_over_the_clean_face's_outermost_heavy_atom_ang": 2.6, "doubt": "Its energy was slow to settle, probably as electrons drifted into a level that the hole pulls down. So every functional's value may include some or all of that transfer, and a measured line may be split, or lie higher. ", "binding_energy_eV": {"r²SCAN": 406.03, "HSE06": 406.1, "PBEsol": 406.16}, "shifts": [{"from": "free IMe's N bonded to 3 C", "eV": {"r²SCAN": 0.23, "HSE06": 0.26, "PBEsol": 0.2}, "initial-state_part_in_r²SCAN_eV": 1.51, "final-state_part_in_r²SCAN_eV": -1.28}], "in_r²SCAN": {"bader_charge_without_and_with_the_hole_e": [-1.35, -1.22], "species'_gain_of_bader_electrons_with_the_hole": 0.16, "correction_for_the_hole's_images_already_included_eV": 3.35}}, {"line": "C 1s", "atom": "C2", "which_is": "C in IMe (which has no bond to the surface), bonded to 3 H and N", "atoms_like_it_with_itself": 2, "bond_lengths_ang": {"H": [1.09, 1.09, 1.09], "N": [1.45]}, "height_over_the_clean_face's_outermost_heavy_atom_ang": 1.9, "binding_energy_eV": {"r²SCAN": 291.48, "HSE06": 291.51, "PBEsol": 291.42}, "shifts": [{"from": "free IMe's C bonded to 3 H and N", "eV": {"r²SCAN": -0.27, "HSE06": -0.26, "PBEsol": -0.31}, "initial-state_part_in_r²SCAN_eV": 0.98, "final-state_part_in_r²SCAN_eV": -1.25}], "in_r²SCAN": {"bader_charge_without_and_with_the_hole_e": [0.33, -0.76], "species'_gain_of_bader_electrons_with_the_hole": 0.07, "range_of_the_like_atoms'_initial-state_shifts_from_this_one_eV": [0.0, 0.19], "correction_for_the_hole's_images_already_included_eV": 3.28}}, {"line": "C 1s", "atom": "C3", "which_is": "C in IMe (which has no bond to the surface), bonded to 2 N", "atoms_like_it_with_itself": 1, "bond_lengths_ang": {"N": [1.36, 1.36]}, "height_over_the_clean_face's_outermost_heavy_atom_ang": 1.9, "rerun": "So r²SCAN and HSE06 were run again from r²SCAN's own ground state, which stops sooner, with less of that transfer, and those are the values here. Where a transfer is real, the first value may be the better one. PBEsol's correction for the images takes the new dipole too. At first r²SCAN gave 290.24 eV.", "doubt": "Its energy was slow to settle, probably as electrons drifted into a level that the hole pulls down. So every functional's value may include some or all of that transfer, and a measured line may be split, or lie higher. ", "binding_energy_eV": {"r²SCAN": 290.43, "HSE06": 290.59, "PBEsol": 290.56}, "shifts": [{"from": "free IMe's C bonded to 2 N", "eV": {"r²SCAN": 0.39, "HSE06": 0.35, "PBEsol": 0.37}, "initial-state_part_in_r²SCAN_eV": 1.68, "final-state_part_in_r²SCAN_eV": -1.29}], "in_r²SCAN": {"bader_charge_without_and_with_the_hole_e": [0.79, -0.05], "species'_gain_of_bader_electrons_with_the_hole": 0.16, "correction_for_the_hole's_images_already_included_eV": 3.37}}, {"line": "C 1s", "atom": "C4", "which_is": "C in IMe (which has no bond to the surface), bonded to H, C and N", "atoms_like_it_with_itself": 2, "bond_lengths_ang": {"H": [1.08], "C": [1.36], "N": [1.38]}, "height_over_the_clean_face's_outermost_heavy_atom_ang": 3.9, "binding_energy_eV": {"r²SCAN": 291.22, "HSE06": 291.29, "PBEsol": 291.27}, "shifts": [{"from": "free IMe's C bonded to H, C and N", "eV": {"r²SCAN": 0.33, "HSE06": 0.34, "PBEsol": 0.31}, "initial-state_part_in_r²SCAN_eV": 1.4, "final-state_part_in_r²SCAN_eV": -1.07}], "in_r²SCAN": {"bader_charge_without_and_with_the_hole_e": [0.52, -0.79], "species'_gain_of_bader_electrons_with_the_hole": 0.11, "correction_for_the_hole's_images_already_included_eV": 3.51}}], "agreement_of_the_functionals": {"shifts_whose_sign_they_agree_on": 4, "shifts_whose_sign_they_disagree_on": 0, "their_mean_span": "0.04 eV, or 15% of the shifts' mean size"}, "structure": {"about": "In Å, with z along the outward normal. The atoms with lines are numbered, and the rest of the species and the slab's nearest atoms follow.", "cell_ang": [[10.872, 0.0, 0.0], [0.0, 10.872, 0.0], [0.0, 0.0, 26.0]], "atoms": ["N1 0.00 0.00 0.00", "C2 -0.88 0.94 -0.67", "C3 0.67 -0.98 -0.65", "C4 0.30 0.02 1.34", "C 1.19 -0.98 1.55", "N 1.40 -1.58 0.32", "C 2.30 -2.68 0.08", "H -1.85 0.97 -0.19", "H -0.43 1.94 -0.67", "H -1.00 0.61 -1.70", "H -0.13 0.73 2.03", "H 1.68 -1.32 2.45", "H 3.33 -2.38 0.29", "H 2.04 -3.53 0.71", "H 2.22 -2.96 -0.97", "H -0.19 -1.87 -1.96", "H 1.60 -0.11 -2.04", "H 1.90 -4.75 -2.72", "H -0.82 3.45 -2.71", "H -3.52 0.71 -2.70", "O -0.80 -2.38 -2.58", "O 2.12 0.55 -2.55", "H 4.62 -2.02 -2.70", "Si 1.54 -4.36 -4.12"]}, "run_times": ["the ground state of a slab in VASP, in PBEsol and then r²SCAN, with its answer to a field (99 atoms): 417 s on 16 vCPUs (AMD EPYC).", "the ground state of a slab in VASP, in PBEsol and then r²SCAN and then HSE06 (99 atoms): 689 s on 16 vCPUs (AMD EPYC).", "a core hole of a slab in VASP, in PBEsol and then r²SCAN, 4 runs (99 atoms): 231 to 520 s each on 16 vCPUs (AMD EPYC, Intel Xeon).", "a core hole of a slab in VASP, in PBEsol and then r²SCAN and then HSE06, 4 runs (99 atoms): 394 to 587 s each on 16 vCPUs (AMD EPYC, Intel Xeon).", "a core hole of a slab in VASP, in r²SCAN (99 atoms): 508 s on 16 vCPUs (Intel Xeon).", "a core hole of a slab in VASP, in r²SCAN and then HSE06 (99 atoms): 567 s on 16 vCPUs (Intel Xeon)."]}